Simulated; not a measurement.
{"formula": "CdGa4As4S", "space_group": "R3m", "property": "lattice thermal conductivity", "of": {"temperature_K": 300}, "method": {"name": "the phonons' Boltzmann equation with three-phonon, four-phonon and isotope scattering, and wave-like tunnelling between branches, on forces from r²SCAN", "program": "The DFT code, phono3py 4.13 and FourPhonon 1.3, with our own scripts for the force constants", "known_error": "In our test of r²SCAN near 300 K on 44 crystals that are bonded in three dimensions, it lay typically 13% above single crystals' measured values and 50% above polycrystals', and one in ten was off by a factor of 2."}, "notes": ["The crystal is taken as perfectly ordered, and any mixing of its elements on one kind of site, as in a solid solution, would usually lower the conductivity, and greatly if their masses differ widely.", "The conductivity is a mean over directions, for the perfect lattice as it is at 0 K, whether or not that survives to this temperature.", "The force constants were fitted to the forces in 142 randomly displaced supercells, with Born charges found by perturbation theory with r²SCAN.", "The strongest bonds set the cubic forces' share, which says little of a loosely held atom.", "The carriers' medians are weighted by the heat that each mode carries, and that of the free path needn't be the product of the other two. These medians follow whichever modes still carry the heat, so more scattering can raise them.", "The carriers' speed along a direction is only its part that way, and the figures that name no direction are of the mean.", "Branches are counted from the lowest at each wavevector.", "The phonons' mesh has 867 wavevectors, and a listed mode's share of the heat is that of all its equivalent wavevectors together. The modes nearest Γ also stand for the longer waves that the mesh misses, so their shares, and those of the lowest frequencies, depend on the mesh.", "Tunnelling between branches is in the conductivity, and is left out of the shares of the heat and of the medians.", "The grains' walls are taken to scatter every phonon. The values by axis within one grain have the bulk crystal's tunnelling.", "An element's sites are numbered in the order in which the structure lists them.", "Wavevectors q are in the reciprocal axes of the conventional cell."], "structure": {"cell": {"a": 4.02, "c": 49.762}, "sites": [["Cd", "3a", 0, 0, 0], ["Ga", "3a", 0, 0, 0.1997], ["Ga", "3a", 0, 0, 0.4016], ["Ga", "3a", 0, 0, 0.5984], ["Ga", "3a", 0, 0, 0.8006], ["As", "3a", 0, 0, 0.0521], ["As", "3a", 0, 0, 0.2492], ["As", "3a", 0, 0, 0.4512], ["As", "3a", 0, 0, 0.8502], ["S", "3a", 0, 0, 0.6447]], "relaxed_in": "r²SCAN", "starting_structure": "a calculated one from the Materials Project"}, "values": {"conductivity_W_per_m_K": 16, "conductivity_by_axis_W_per_m_K": {"a": 19, "b": 19, "c": 9.5}, "isotopically_pure_conductivity_W_per_m_K": 16, "conductivity_in_100_nm_grains_W_per_m_K": 7.6, "conductivity_by_axis_within_one_100_nm_grain_W_per_m_K": {"a": 9.9, "b": 9.9, "c": 2.9}, "frequency_below_which_heat_is_carried_in_100_nm_grains_cm-1": {"50%": 81, "90%": 151}, "percent_of_heat_by_the_lowest_three_branches_in_100_nm_grains": 23, "lattice_thermal_diffusivity_mm2_per_s": 9.7, "isochoric_heat_capacity_MJ_per_m3_K": 1.66, "heat_carriers": {"median_free_path_nm": 94, "median_speed_km_per_s": 2.4, "median_lifetime_ps": 41, "percent_of_heat_capacity_that_carries_half_the_heat": 1.6}, "heat_carriers_along_the_best_direction": {"median_speed_km_per_s": 1.8, "median_lifetime_ps": 33, "percent_of_heat_capacity_that_carries_half_the_heat": 1.6}, "heat_carriers_along_the_worst_direction": {"median_speed_km_per_s": 2.1, "median_lifetime_ps": 110, "percent_of_heat_capacity_that_carries_half_the_heat": 0.19}, "frequency_below_which_heat_is_carried_cm-1": {"50%": 55, "90%": 120}, "percent_of_heat_by_frequency_cm-1": {"0 to 20": 12, "20 to 40": 27, "40 to 60": 17, "60 to 80": 15, "80 to 100": 14, "100 to 120": 7, "120 to 140": 4, "140 to 160": 2, "over 160": 5}, "percent_of_heat_by_branch": {"1": 17, "2": 15, "3": 12, "4": 5, "5": 10, "6": 5, "7 to 30": 36}, "modes_that_carry_the_most_heat": [{"branch": 3, "at": "q = (1/17, 0, 0)", "equivalent_wavevectors": 6, "frequency_cm-1": 28, "speed_km_per_s": 4.9, "lifetime_ps": 220, "percent_of_heat": 6.3}, {"branch": 1, "at": "q = (1/17, 0, 0)", "equivalent_wavevectors": 6, "frequency_cm-1": 14, "speed_km_per_s": 2.6, "lifetime_ps": 490, "percent_of_heat": 4.2}, {"branch": 2, "at": "q = (1/17, 0, 0)", "equivalent_wavevectors": 6, "frequency_cm-1": 16, "speed_km_per_s": 2.8, "lifetime_ps": 320, "percent_of_heat": 3.1}, {"branch": 5, "at": "q = (0, 1/17, 1)", "equivalent_wavevectors": 6, "frequency_cm-1": 43, "speed_km_per_s": 4.4, "lifetime_ps": 95, "percent_of_heat": 2.4}, {"branch": 5, "at": "q = (0, 0, 1)", "equivalent_wavevectors": 2, "frequency_cm-1": 35, "speed_km_per_s": 5.2, "lifetime_ps": 150, "percent_of_heat": 2.4}, {"branch": 1, "at": "q = (0, 1/17, 1)", "equivalent_wavevectors": 6, "frequency_cm-1": 19, "speed_km_per_s": 2.1, "lifetime_ps": 330, "percent_of_heat": 1.9}, {"branch": 1, "at": "q = (1/17, 0, 1)", "equivalent_wavevectors": 6, "frequency_cm-1": 24, "speed_km_per_s": 2.7, "lifetime_ps": 190, "percent_of_heat": 1.8}, {"branch": 1, "at": "q = (1/17, 1/17, 1)", "equivalent_wavevectors": 12, "frequency_cm-1": 31, "speed_km_per_s": 2.6, "lifetime_ps": 110, "percent_of_heat": 1.5}], "heat_capacity_weighted_anharmonic_linewidth_percent_of_frequency": 0.7, "cubic_forces_at_classical_thermal_displacements_percent_of_harmonic": 17, "four_phonon_percent_of_heat_carrying_phonons_scattering": 12, "tunnelling_percent_of_conductivity": 1}, "ground_state": {"method": "r²SCAN", "program": "dft", "energy_above_hull_meV_per_atom": 7, "magnetic_order": "none"}, "notes_on_the_results": {"notes": ["The conductivity would be 15% higher without four-phonon scattering, and 3% lower in the relaxation-time approximation.", "Our own correction for the longest sound waves, which phono3py's mesh samples poorly, gives 11% of the conductivity.", "By the fitted force constants, the lowest optical mode at Γ is 38 cm⁻¹, moving the atoms mostly perpendicular to c, with 32% of its kinetic energy on Cd, 31% on Ga (13% on Ga2) and 30% on As (13% on As1 and 10% on As3); and the lowest mode of the waves that double the cell, at q = (0, 0, 3/2), is 22 cm⁻¹, moving the atoms mostly perpendicular to c, with 48% of its kinetic energy on As (16% on As4 and 13% on As3) and 46% on Ga (15% on Ga1 and 13% on Ga4). Under 40 cm⁻¹ the fit can be off by tens of cm⁻¹, and can hide a weak instability.", "A separate calculation of its harmonic spectrum, by frozen waves, found no imaginary mode at its own wavevectors.", "The remaining notes are on the crystal's structure and ground state.", "At its size, the gap in r²SCAN is typically 20 to 40% too narrow, by our tests, and can be under half the real one."]}, "run_times": {"this_property": ["Drawing of randomly displaced supercells: 2 s on 4 vCPUs (AMD EPYC).", "r²SCAN single point, 114 runs: from 20 s (30 atoms, 9 k-points) to 63 s (50 atoms, 4 k-points) on 4 vCPUs (AMD EPYC), summing to 68 min.", "r²SCAN single point, 32 runs: from 11 s (40 atoms, 8 k-points) to 49 s (50 atoms, 24 k-points) on 16 vCPUs (AMD EPYC), summing to 9.6 min.", "r²SCAN DFPT permittivity and Born charges with their ground state (10 atoms, 121 k-points, 484-point k-mesh for the density and further k-points of its own for the field's response): 2.8 min on 16 vCPUs (AMD EPYC).", "phono3py and FourPhonon, phonon Boltzmann transport with three-phonon scattering and randomly sampled four-phonon processes, after a fit of force constants to given forces (10 atoms, 867 three-phonon q-points): 2.9 min on 16 vCPUs (Intel Xeon).", "Together these used 8.6 vCPU-hours."]}}